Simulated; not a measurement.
{"series": "Core levels after adsorption of the compounds M(NMe2)4 on bare C54-TiSi₂(001)", "what_changes": "the central atom M", "about": "These values are gathered from the members' own records, and the series may have further members that aren't given here. A pair of members is compared in the methods that have both. The methods disagree on it if two put it in opposite orders, each by more than any stated margin, and it's otherwise too close to tell if one is within that margin. Signs are counted likewise. A percentage is null where the mean size is within the margin. Agreement between methods doesn't show that they're right.", "quantities": [{"quantity": "shift of the named atom's line from the free molecule's, in eV", "methods_and_checks": ["Plane-wave PAW DFT in VASP 6.6.1, as the difference of total energies with and without a core hole, corrected on a surface for the hole's periodic images. Each functional takes the same structure, which r²SCAN+rVV10 in our DFT code relaxed, mostly from a learned potential's proposal. Each element's binding energies are tied to one measured line, so the functionals' agreement on their size shows little, and it's their changes between members that test them. The runs have a frozen core, and on our test molecules r²SCAN's 2p shifts of Al, Si, P and S were on average 6 to 7% larger than all-electron PySCF's, by up to 0.6 eV, and some metals' were off by as large a share or more. A small shift whose initial- and final-state parts nearly cancel can be off by a larger one. A member with unlike atoms of an element gives the sort that its note names. Unless the quantity names an element, that atom can be of another element from one member to the next, as the one that binds comes first. Outside metals each face has its own zero, its vacuum level, so a change of binding energy between faces includes that of their potentials, and spectra wouldn't show it as it stands. Members can differ in their site and coverage, and their own records have the known errors."], "members": [{"member": "Ti(NMe2)4", "note": "2p3/2 of Ti in Ti(NMe2)4, bonded to 4 N, and to 2 Si of the surface; counted from free Ti(NMe2)4's Ti bonded to 4 N; its own record has a doubt; its sort is unchecked against measurements. The runs have no spin, and for such a Ti cases with and without spin compare poorly.", "PBEsol": -1.53}, {"member": "Zr(NMe2)4", "note": "3d5/2 of Zr in Zr(NMe2)4, bonded to 4 N, and to Si of the surface; counted from free Zr(NMe2)4's Zr bonded to 4 N; its sort is unchecked against measurements", "r²SCAN": -0.93, "RPBE": -1.0, "PBEsol": -0.8}, {"member": "Sn(NMe2)4", "note": "3d5/2 of Sn in Sn(NMe2)4, bonded to 2 N, and to 2 Si of the surface; counted from free Sn(NMe2)4's Sn bonded to 4 N; its own record has a doubt; its sort is unchecked against measurements", "r²SCAN": -1.92, "RPBE": -1.97, "PBEsol": -1.84}, {"member": "Hf(NMe2)4", "note": "4f7/2 of Hf in Hf(NMe2)4, bonded to 4 N, and to 2 Si of the surface; counted from free Hf(NMe2)4's Hf bonded to 4 N; its sort is unchecked against measurements", "r²SCAN": -0.99, "RPBE": -1.05, "PBEsol": -0.89}]}, {"quantity": "N 1s binding energy from the Fermi level, in eV", "methods_and_checks": ["Plane-wave PAW DFT in VASP 6.6.1, as the difference of total energies with and without a core hole, corrected on a surface for the hole's periodic images. Each functional takes the same structure, which r²SCAN+rVV10 in our DFT code relaxed, mostly from a learned potential's proposal. Each element's binding energies are tied to one measured line, so the functionals' agreement on their size shows little, and it's their changes between members that test them. The runs have a frozen core, and on our test molecules r²SCAN's 2p shifts of Al, Si, P and S were on average 6 to 7% larger than all-electron PySCF's, by up to 0.6 eV, and some metals' were off by as large a share or more. A small shift whose initial- and final-state parts nearly cancel can be off by a larger one. A member with unlike atoms of an element gives the sort that its note names. Unless the quantity names an element, that atom can be of another element from one member to the next, as the one that binds comes first. Outside metals each face has its own zero, its vacuum level, so a change of binding energy between faces includes that of their potentials, and spectra wouldn't show it as it stands. Members can differ in their site and coverage, and their own records have the known errors."], "members": [{"member": "Ti(NMe2)4", "note": "1s of N in Ti(NMe2)4, bonded to 2 C and Ti, and to Ti of the surface; its own record has a doubt; its sort is unchecked against measurements", "r²SCAN": 398.08, "RPBE": 398.07, "PBEsol": 398.25}, {"member": "Zr(NMe2)4", "note": "1s of N in Zr(NMe2)4, bonded to 2 C and Zr, and to Ti of the surface; its sort is unchecked against measurements", "r²SCAN": 398.75, "RPBE": 398.72, "PBEsol": 398.87}, {"member": "Sn(NMe2)4", "note": "1s of N in Sn(NMe2)4, bonded to 2 C, and to Ti of the surface; its own record has a doubt; its sort is unchecked against measurements", "r²SCAN": 397.99, "RPBE": 397.97, "PBEsol": 398.14}, {"member": "Hf(NMe2)4", "note": "1s of N in Hf(NMe2)4, bonded to 2 C and Hf, and to Ti of the surface; its sort is unchecked against measurements", "r²SCAN": 398.34, "RPBE": 398.31, "PBEsol": 398.47}], "agreement": {"margin": 0.1, "all methods": {"on_each_member's_sign": {"agree": 4, "disagree": 0}, "on_each_pair's_order": {"agree": 5, "disagree": 0, "too_close_to_tell": 1}}, "RPBE against r²SCAN": {"on_each_member's_sign": {"agree": 4, "disagree": 0}, "on_each_pair's_order": {"agree": 5, "disagree": 0, "too_close_to_tell": 1}, "mean_difference": -0.0225, "mean_absolute_difference_as_percent_of_the_mean_size": 0.0, "mean_absolute_difference_in_changes_between_members_as_percent_of_their_mean_size": 2.8}, "PBEsol against r²SCAN": {"on_each_member's_sign": {"agree": 4, "disagree": 0}, "on_each_pair's_order": {"agree": 5, "disagree": 0, "too_close_to_tell": 1}, "mean_difference": 0.143, "mean_absolute_difference_as_percent_of_the_mean_size": 0.0, "mean_absolute_difference_in_changes_between_members_as_percent_of_their_mean_size": 6.7}}}, {"quantity": "C 1s binding energy from the Fermi level, in eV", "methods_and_checks": ["Plane-wave PAW DFT in VASP 6.6.1, as the difference of total energies with and without a core hole, corrected on a surface for the hole's periodic images. Each functional takes the same structure, which r²SCAN+rVV10 in our DFT code relaxed, mostly from a learned potential's proposal. Each element's binding energies are tied to one measured line, so the functionals' agreement on their size shows little, and it's their changes between members that test them. The runs have a frozen core, and on our test molecules r²SCAN's 2p shifts of Al, Si, P and S were on average 6 to 7% larger than all-electron PySCF's, by up to 0.6 eV, and some metals' were off by as large a share or more. A small shift whose initial- and final-state parts nearly cancel can be off by a larger one. A member with unlike atoms of an element gives the sort that its note names. Unless the quantity names an element, that atom can be of another element from one member to the next, as the one that binds comes first. Outside metals each face has its own zero, its vacuum level, so a change of binding energy between faces includes that of their potentials, and spectra wouldn't show it as it stands. Members can differ in their site and coverage, and their own records have the known errors."], "members": [{"member": "Ti(NMe2)4", "note": "1s of C in Ti(NMe2)4, bonded to 3 H and N; its own record has a doubt; its sort is unchecked against measurements", "r²SCAN": 285.49, "RPBE": 285.44, "PBEsol": 285.43}, {"member": "Zr(NMe2)4", "note": "1s of C in Zr(NMe2)4, bonded to 3 H and N; its sort is unchecked against measurements", "r²SCAN": 285.92, "RPBE": 285.85, "PBEsol": 285.81}, {"member": "Sn(NMe2)4", "note": "1s of C in Sn(NMe2)4, bonded to 3 H and N; only 4 of the 8 such atoms; its own record has a doubt; its sort is unchecked against measurements", "r²SCAN": 285.44, "RPBE": 285.4, "PBEsol": 285.38}, {"member": "Hf(NMe2)4", "note": "1s of C in Hf(NMe2)4, bonded to 3 H and N; its sort is unchecked against measurements", "r²SCAN": 285.58, "RPBE": 285.52, "PBEsol": 285.49}], "agreement": {"margin": 0.1, "all methods": {"on_each_member's_sign": {"agree": 4, "disagree": 0}, "on_each_pair's_order": {"agree": 4, "disagree": 0, "too_close_to_tell": 2}}, "RPBE against r²SCAN": {"on_each_member's_sign": {"agree": 4, "disagree": 0}, "on_each_pair's_order": {"agree": 4, "disagree": 0, "too_close_to_tell": 2}, "mean_difference": -0.055, "mean_absolute_difference_as_percent_of_the_mean_size": 0.0, "mean_absolute_difference_in_changes_between_members_as_percent_of_their_mean_size": 6.5}, "PBEsol against r²SCAN": {"on_each_member's_sign": {"agree": 4, "disagree": 0}, "on_each_pair's_order": {"agree": 4, "disagree": 0, "too_close_to_tell": 2}, "mean_difference": -0.08, "mean_absolute_difference_as_percent_of_the_mean_size": 0.0, "mean_absolute_difference_in_changes_between_members_as_percent_of_their_mean_size": 11.8}}}, {"quantity": "shift from the substrate's own line, of a surface atom that the species has changed, in eV", "methods_and_checks": ["Plane-wave PAW DFT in VASP 6.6.1, as the difference of total energies with and without a core hole, corrected on a surface for the hole's periodic images. Each functional takes the same structure, which r²SCAN+rVV10 in our DFT code relaxed, mostly from a learned potential's proposal. Each element's binding energies are tied to one measured line, so the functionals' agreement on their size shows little, and it's their changes between members that test them. The runs have a frozen core, and on our test molecules r²SCAN's 2p shifts of Al, Si, P and S were on average 6 to 7% larger than all-electron PySCF's, by up to 0.6 eV, and some metals' were off by as large a share or more. A small shift whose initial- and final-state parts nearly cancel can be off by a larger one. A member with unlike atoms of an element gives the sort that its note names. Unless the quantity names an element, that atom can be of another element from one member to the next, as the one that binds comes first. Outside metals each face has its own zero, its vacuum level, so a change of binding energy between faces includes that of their potentials, and spectra wouldn't show it as it stands. Members can differ in their site and coverage, and their own records have the known errors."], "members": [{"member": "Ti(NMe2)4", "note": "2p3/2 of surface Ti bonded to 8 Si, and to N of the species; its own record has a doubt; its sort is unchecked against measurements", "r²SCAN": 0.84, "RPBE": 0.76, "PBEsol": 0.76}, {"member": "Zr(NMe2)4", "note": "2p3/2 of surface Ti bonded to 7 Si, and to N of the species; its sort is unchecked against measurements", "r²SCAN": 0.72, "RPBE": 0.66, "PBEsol": 0.67}, {"member": "Sn(NMe2)4", "note": "2p3/2 of surface Ti bonded to 8 Si, and to N of the species; its own record has a doubt; its sort is unchecked against measurements", "r²SCAN": 0.92, "RPBE": 0.84, "PBEsol": 0.84}, {"member": "Hf(NMe2)4", "note": "2p3/2 of surface Ti bonded to 8 Si, and to N of the species; its sort is unchecked against measurements", "r²SCAN": 0.85, "RPBE": 0.77, "PBEsol": 0.77}], "agreement": {"margin": 0.1, "all methods": {"on_each_member's_sign": {"agree": 4, "disagree": 0}, "on_each_pair's_order": {"agree": 1, "disagree": 0, "too_close_to_tell": 5}}, "RPBE against r²SCAN": {"on_each_member's_sign": {"agree": 4, "disagree": 0}, "on_each_pair's_order": {"agree": 2, "disagree": 0, "too_close_to_tell": 4}, "mean_difference": -0.075, "mean_absolute_difference_as_percent_of_the_mean_size": 9.0, "mean_absolute_difference_in_changes_between_members_as_percent_of_their_mean_size": 9.8}, "PBEsol against r²SCAN": {"on_each_member's_sign": {"agree": 4, "disagree": 0}, "on_each_pair's_order": {"agree": 1, "disagree": 0, "too_close_to_tell": 5}, "mean_difference": -0.0725, "mean_absolute_difference_as_percent_of_the_mean_size": 8.7, "mean_absolute_difference_in_changes_between_members_as_percent_of_their_mean_size": 14.8}}}]}